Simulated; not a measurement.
{"formula": "SnW2O8", "space_group": "P2/c", "property": "refractive index and optical absorption", "method": {"name": "r²SCAN by independent particles, moved to HSE06's gap, without excitons, local fields, phonons or spin–orbit coupling", "program": "dft", "known_error": "In our tests on 54 crystals with direct gaps over 1.2 eV, it missed the refractive index measured below the gap by 3% on average, while Abbe numbers were about a quarter too high, and absorption near the edge was often only half the measured."}, "notes": ["If p, d or f levels of W form a band edge, spin–orbit coupling mixes them, which can brighten a weak or forbidden transition, though not one that parity forbids, and can shrink the spread between polarisations.", "The onsets share the error of HSE06's gap. In our tests on 35 oxides of early transition metals to which it gave over 4 eV, HSE06's gap was always wider than the measured one, mostly an edge of absorption, by 1.0 eV on average.", "Coordinates of k are in the reciprocal axes of the conventional cell.", "The remaining notes are on the crystal's structure and ground state.", "In a wide-gap oxide of Ti, V, Nb, Ta, Mo or W, the gap in r²SCAN is typically 0 to 15% below the measured edge of absorption, by our tests."], "values": {"refractive_index_at_long_wavelengths": 2.14, "electronic_permittivity": 4.58, "refractive_index_at_589_nm": 2.2, "refractive_index_at_589_nm_by_polarisation": {"along b": 2.16, "nearly perpendicular to the ab plane": 2.22, "at 3° from a": 2.22}, "birefringence_at_long_wavelengths": 0.055, "birefringence_at_589_nm": 0.059, "abbe_number": 27, "onset_of_direct_absorption_at_1_per_μm_eV": 4.54, "onset_above_band_gap_eV": 0.25, "onset_of_direct_absorption_at_10_per_μm_eV": 5.06, "direct_absorption_at_589_nm_per_μm": 0, "efficiency_of_an_ideal_solar_cell_0.5_μm_thick_by_direct_absorption_percent": 0.0}, "structure": {"cell": {"a": 4.945, "b": 5.819, "c": 10.592, "beta": 117.32}, "sites": [["Sn", "2e", 0, 0.1704, 0.25], ["W", "4g", 0.2228, 0.3216, 0.9844], ["O", "4g", 0.1675, 0.3926, 0.6118], ["O", "4g", 0.2199, 0.157, 0.129], ["O", "4g", 0.2574, 0.0999, 0.8769], ["O", "4g", 0.3194, 0.3963, 0.3948]], "relaxed_in": "r²SCAN", "starting_structure": "a calculated one from the Alexandria database"}, "ground_state": {"method": "r²SCAN", "program": "dft", "energy_above_hull_meV_per_atom": 67, "magnetic_order": "none"}, "notes_on_the_results": {"notes": ["Every transition is moved up by 0.98 eV, which makes the least direct gap 4.36 eV, as in HSE06. The band gap in HSE06 is 4.29 eV, and without phonons nothing is absorbed between the two.", "The transition across r²SCAN's least direct gap, at the zone-boundary point k = (0.5, 0, 0), is forbidden or nearly so: its Kane energy 2|p|²/m is under 0.01 eV. The first transition at that point whose mean Kane energy is 1 eV or more lies 1.24 eV higher.", "Some polarisation reaches 1 per μm at 4.48 eV, and at 4.82 eV all of them do, a spread of 0.34 eV. The first polarisation lies along b and the last nearly perpendicular to the ab plane, 90° apart.", "Up to 11 eV, the mean ε₂, smoothed, has peaks of 8.2 at 6.5 eV and 4.8 at 10.3 eV."]}, "run_times": {"this_property": ["HSE06 single point with band energies (22 atoms, 24 k-points, bands at 5 k-points): 32 s on 16 vCPUs (AMD EPYC).", "r²SCAN single point with independent-particle optics, 2 runs (22 atoms, 72 k-points): 30 s (1 k-point for the optics, 54 empty bands) and 8.6 min (81 empty bands) on 4 vCPUs (AMD EPYC).", "Together these used 45 vCPU-minutes."]}}